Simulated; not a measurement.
{"formula": "RbRu(SO4)2", "space_group": "C2/m", "property": "electric field gradients and quadrupole couplings", "method": {"name": "r²SCAN", "program": "dft", "known_error": "In our tests on 74 crystals, none a known magnet or with a U, 83 quadrupole couplings lay typically 10% from the measured ones, but small ones can be far off, and in four salts with nearly degenerate d orbitals Fe's Mössbauer splittings were mostly 1.6 to 3 times too large."}, "notes": ["The gradients are for atoms at rest. Vzz is the tensor's principal value of largest size. A coupling is the size of eQVzz/h, for the isotope's tabulated quadrupole moment Q (Stone, IAEA, INDC(NDS)-0833, 2021). A site's number counts its element's sites in the structure's order.", "The gradients are those of the magnetic state, whose order, uneven filling of the orbitals or slight distortion can give a site a gradient or an asymmetry that the structure's symmetry forbids. Where it makes a site's atoms differ, the largest is given. An NQR line leaves out the hyperfine field of that order, which would split it.", "The remaining notes are on the crystal's structure and ground state.", "r²SCAN can choose the wrong magnetic order, or give one to a crystal that really has none."], "caution": "The crystal's structure or ground state is in some doubt; see the notes after the results.", "structure": {"cell": {"a": 8.136, "b": 5.196, "c": 8.212, "beta": 95.64}, "sites": [["Rb", "2a", 0, 0, 0], ["Ru", "2c", 0, 0, 0.5], ["S", "4i", 0.3786, 0, 0.6893], ["O", "4i", 0.2538, 0, 0.5475], ["O", "4i", 0.317, 0, 0.8487], ["O", "8j", 0.0106, 0.2686, 0.3216]], "relaxed_in": "r²SCAN", "starting_structure": "a calculated one, made by putting other elements into a structure from the Materials Project or the Crystallography Open Database and relaxing it with the learned potential PET-OMat"}, "values": {"sites": {"Rb": {"Vzz_1e21_V_per_m2": -4.29, "asymmetry": 0.42, "Vzz_axis": "at 38° to its shortest bond (to O)", "isotope": "87Rb", "quadrupole_coupling_size_MHz": 13.9, "highest_NQR_line_MHz": 7.12}, "Ru": {"Vzz_1e21_V_per_m2": -16.5, "asymmetry": 0.66, "isotope": "101Ru", "quadrupole_coupling_size_MHz": 183, "highest_NQR_line_MHz": 51.3}, "S": {"Vzz_1e21_V_per_m2": -2.56, "asymmetry": 0.1, "isotope": "33S", "quadrupole_coupling_size_MHz": 4.3, "highest_NQR_line_MHz": 2.15}, "O1": {"Vzz_1e21_V_per_m2": 15.1, "asymmetry": 0.35, "isotope": "17O", "quadrupole_coupling_size_MHz": 9.32, "highest_NQR_line_MHz": 2.73}, "O2": {"Vzz_1e21_V_per_m2": 12.7, "asymmetry": 0.06, "isotope": "17O", "quadrupole_coupling_size_MHz": 7.85, "highest_NQR_line_MHz": 2.35}, "O3": {"Vzz_1e21_V_per_m2": 14.6, "asymmetry": 0.29, "isotope": "17O", "quadrupole_coupling_size_MHz": 9.01, "highest_NQR_line_MHz": 2.66}}}, "ground_state": {"method": "r²SCAN", "program": "dft", "energy_above_hull_meV_per_atom": 0, "magnetic_order": "antiferromagnetic"}, "notes_on_the_results": {"notes": ["The remaining notes are on the crystal's structure and ground state.", "Without a U, the gap in r²SCAN of a compound with moments on an open d shell can be several times too narrow.", "The ground state leaves out spin–orbit coupling, which is strong on Ru, and can change or remove the moments, and with them the order and any gap."]}, "run_times": {"this_property": ["r²SCAN single point with electric field gradients (24 atoms, 128 k-points, spin-polarised): 70 s on 16 vCPUs (Intel Xeon)."]}}